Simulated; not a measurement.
{"formula": "Y5Al2Bi", "space_group": "I4/mcm", "property": "relaxed structure and formation energy", "method": {"name": "r²SCAN", "program": "our DFT code", "known_error": "On alloys and other crystals with few anions or none in our tests, it missed measured formation enthalpies by 0.05 eV per atom and volumes by 1.5% on average. Its competing phases and elements may have used any of our builds. Put on one zero, their energies agreed within 0.13 meV per atom in nine of ten, but about one magnetic run in fifty ended in another state."}, "notes": ["DFT took every step of the relaxation. No distortion of lower symmetry was looked for, except any that an order of spins or orbitals brings, so the crystal may be unstable against one.", "The values with spin–orbit coupling rest on a further run, with no atom moved. All the others leave it out. In our tests on six compounds, our DFT code and VASP differed by 0.01 eV per atom on average in the coupling's effect on the formation energy.", "The hull is built from a list of measured and predicted phases of these elements, in the same method. Most of those were relaxed by a learned potential and then loosely by DFT, which in a few left the potential's cell as it was.", "In our tests the cohesive energies of 22 transition metals missed by 0.4 eV per atom on average, and a compound carries its elements' errors in proportion.", "Without spin–orbit coupling, which lowers free atoms of Tl, Pb, Bi and Po, the cohesive energy is too high.", "The states at the Fermi level are averaged over about 0.1 eV.", "A label such as Y1 counts that element's sites, in the structure's order.", "The formation energy is relative to hcp Y (ferromagnetic in r²SCAN, unlike the real metal; the moments lower that metal by about 40 meV per Y atom), fcc Al and rhombohedral Bi.", "Our list of phases has no other structure of this formula, so none was compared."], "values": {"formation_energy_eV_per_atom": -0.549, "energy_above_hull_meV_per_atom": 4, "cohesive_energy_eV_per_atom": 4.31, "band_gap_eV": 0.0, "states_at_fermi_level_per_eV_per_atom": 0.72, "unenhanced_sommerfeld_coefficient_mJ_per_K2_per_mol_of_atoms": 1.71, "density_g_per_cm3": 5.31, "volume_Å3_per_atom": 27.66, "magnetic_order": "none", "formation_energy_with_spin_orbit_eV_per_atom": -0.538, "band_gap_with_spin_orbit_eV": 0.0, "states_at_fermi_level_with_spin_orbit_per_eV_per_atom": 0.72, "dimensions_of_bonding": 3, "is_polar": false, "nearest_neighbours_Å": {"Y–Al": 3.02, "Y–Bi": 3.25}, "neighbours": {"Y1": "4 Al at 3.19 Å, 2 Bi at 3.25 Å and 8 Y at 3.63 Å", "Y2": "3 Al (1 at 3.02 and 2 at 3.08 Å), 2 Bi at 3.40 Å and 7 Y at 3.51 to 3.78 Å", "Al": "8 Y (2 at 3.02, 4 at 3.08 and 2 at 3.19 Å) and 1 Al at 3.26 Å", "Bi": "10 Y (2 at 3.25 and 8 at 3.40 Å)"}, "lowest_mixture_of_other_formulas": [{"formula": "Y5Al2Bi2", "space_group": "Cmce", "share_of_atoms": 0.562, "formation_energy_eV_per_atom": -0.76, "structure_is_from": "Alexandria"}, {"formula": "Y2Al", "space_group": "Pnma", "share_of_atoms": 0.375, "formation_energy_eV_per_atom": -0.336, "structure_is_from": "the Materials Project"}, {"formula": "Y", "share_of_atoms": 0.062}], "energy_above_that_mixture_meV_per_atom": 4}, "structure": {"cell": {"a": 8.25, "c": 13.004}, "sites": [["Y", "4c", 0, 0, 0], ["Y", "16l", 0.1566, 0.6566, 0.1441], ["Al", "8h", 0.3601, 0.8601, 0], ["Bi", "4a", 0, 0, 0.25]], "relaxed_in": "r²SCAN", "before_relaxation": {"source": "a calculated one from the Alexandria database", "space_group": "I4/mcm", "cell": {"a": 8.279, "c": 12.951}, "sites": [["Y", "4c", 0, 0, 0], ["Y", "16l", 0.1556, 0.6556, 0.1441], ["Al", "8h", 0.3581, 0.8581, 0], ["Bi", "4a", 0, 0, 0.25]]}}, "notes_on_the_results": {"notes": ["No lower state came from starting with parallel or opposed spins."]}, "run_times": {"relaxation_and_ground_state": ["The learned potential PET-MAD, first guess at the structure, which DFT may not use (16 atoms): 15 s on 4 vCPUs (AMD EPYC).", "Our DFT code, r²SCAN single point, 26 runs: from 7 s (16 atoms, 75 k-points, light settings) to 11 min (16 atoms, 75 k-points, spin-polarised, light settings) on 4 vCPUs, summing to 33 min.", "Our DFT code, r²SCAN single point, 2 runs (32 atoms, spin-polarised): 4 s (36 k-points, light settings) and 5 s (100 k-points) on one H100 GPU.", "Our DFT code, r²SCAN relaxation, 3 runs: from 7 s (16 atoms, 75 k-points, 2 steps) to 56 s (32 atoms, 75 k-points, spin-polarised, 4 steps) on 16 vCPUs (AMD EPYC), summing to 92 s.", "Our DFT code, r²SCAN relaxation (16 atoms, 5×5×5 k-mesh, 4 steps): 46 s on 4 vCPUs (Intel Xeon Platinum 8259CL).", "Our DFT code, r²SCAN single point, 2 runs (16 atoms, 75 k-points, spin-polarised, light settings): 1.9 to 2.2 min each on 4 vCPUs.", "Our DFT code, r²SCAN single point (16 atoms, 75 k-points, spin-polarised, light settings): 39 s on 16 vCPUs (AMD EPYC).", "Our DFT code, r²SCAN single point with band energies (16 atoms, 5×5×5 k-mesh, bands at 59 k-points): 32 s on 4 vCPUs (Intel Xeon 6975P-C).", "Our DFT code, r²SCAN single point with density of states (16 atoms, 75 k-points, 600-point k-mesh for the density of states): 26 s on 4 vCPUs (Intel Xeon 6975P-C).", "Our DFT code, r²SCAN+SOC single point with density of states (16 atoms, 75 k-points, 600-point k-mesh for the density of states): 26 s on 16 vCPUs (AMD EPYC).", "Together these used 3.3 vCPU-hours and 9 s of an H100."]}}